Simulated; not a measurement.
{"formula": "Cs2Na2IrO4", "space_group": "C2/m", "property": "magnetic ordering temperature, exchange couplings and magnons", "method": {"name": "r²SCAN fit to collinear orders' energies, with a classical Monte Carlo", "program": "The DFT code and UppASD 6.0.2", "known_error": "On insulators in our tests, it came within a quarter of the measured ordering temperature for 8 of 17, and was mostly too high."}, "notes": ["These values belong to the calculated collinear order, which may well not be the real one, and another order would have others.", "The couplings are from the energies of collinear orders, with the relaxed crystal held. 14 runs were made, in cells of up to 36 atoms. The k-meshes have 32 to 64 points.", "The model leaves out anisotropy, which can hold a collinear order against a small gain.", "The Curie–Weiss temperature is much rougher than an ordering temperature, and can have the wrong sign where couplings compete.", "A coupling's neighbours are the number of such pairs that an atom of its first site has, on average.", "With the same couplings, quantum spins S would have mean-field and Curie–Weiss temperatures (S + 1)/S times as large as these classical ones.", "An element's sites are numbered as they come in the structure.", "The values leave out spin–orbit coupling.", "The remaining notes are on the crystal's structure and ground state.", "With spin–orbit coupling a gap in r²SCAN is usually too narrow, so it needn't be nearer the real one than the gap without.", "The magnetic orders were compared without spin–orbit coupling, which is strong on Ir, and can change which is lowest.", "r²SCAN can choose the wrong magnetic order, or give one to a crystal that really has none."], "caution": "The crystal's structure or ground state is in some doubt; see the notes after the results.", "structure": {"cell": {"a": 11.974, "b": 5.915, "c": 9.6, "beta": 104.26}, "sites": [["Cs", "4i", 0.1636, 0, 0.3628], ["Cs", "4i", 0.1734, 0, 0.7432], ["Na", "4i", 0.2839, 0, 0.0749], ["Na", "4i", 0.4757, 0, 0.8439], ["Ir", "2a", 0, 0, 0], ["Ir", "2d", 0, 0.5, 0.5], ["O", "4i", 0.3759, 0, 0.5932], ["O", "4i", 0.3947, 0, 0.3128], ["O", "8j", 0.1166, 0.2289, 0.0293]], "relaxed_in": "r²SCAN", "starting_structure": "a calculated one from the Materials Project"}, "values": {"neel_temperature_K": null, "mean_field_temperature_K": null, "curie_weiss_temperature_K": -46, "model_keeps_the_order": false, "magnon_bandwidth_meV": null, "mean_spins_with_what_they_induce_μB": {"Ir1": 3.0, "Ir2": 3.0}, "chief_couplings": [{"pair": "Ir1–Ir2", "distance_Å": 5.64, "neighbours": 4, "spins": "half opposed", "J_meV": -0.77}, {"pair": "Ir1–Ir2", "distance_Å": 6.69, "neighbours": 2, "spins": "parallel", "J_meV": 0.25}, {"pair": "Ir1–Ir2", "distance_Å": 8.55, "neighbours": 2, "spins": "opposed", "J_meV": -0.05}, {"pair": "Ir1–Ir1", "distance_Å": 5.91, "neighbours": 2, "spins": "opposed", "J_meV": -3.93}, {"pair": "Ir1–Ir1", "distance_Å": 6.68, "neighbours": 4, "spins": "half opposed", "J_meV": -0.6}, {"pair": "Ir2–Ir2", "distance_Å": 5.91, "neighbours": 2, "spins": "opposed", "J_meV": -4.17}, {"pair": "Ir2–Ir2", "distance_Å": 6.68, "neighbours": 4, "spins": "half opposed", "J_meV": -0.02}]}, "ground_state": {"method": "r²SCAN", "program": "dft", "energy_above_hull_meV_per_atom": 4, "magnetic_order": "antiferromagnetic"}, "notes_on_the_results": {"notes": ["They are fitted to E = −Σ J e·e over pairs of unit vectors, so a positive J favours parallel spins. There are 7 couplings, out to 8.5 Å, which take in those of longer bonds. The fit misses the energies by 0.00 meV per spin, where those energies span 10 meV per spin.", "All of one atom's couplings add up to: Ir1 +8.44, Ir2 +8.92 meV. In such a sum each counts as positive where it favours this order. In the model, parallel spins lie 10 meV per spin above this order, with the structure held.", "Cooled in UppASD, the model ends in a spiral or canted state, 0.05 meV per spin below this order. That gain is 1.1% of the cooled state's energy. In that state the Ir1–Ir2 pairs at 5.64 Å that are parallel in this order have a mean cosine of −0.18, and the Ir1–Ir2 pairs at 5.64 Å that are opposed in this order have a mean cosine of −0.04.", "In a classical Monte Carlo (UppASD) the cooled state orders at 9.6 K, against 34 K in mean field. Since that state isn't the collinear order that was calculated, neither of its temperatures is given as a value. In one direction the order has next to no stiffness, so the Monte Carlo's figure depends much on the shape of the sample that was simulated, and isn't given as a value.", "The remaining notes are on the crystal's structure and ground state.", "The ground state's band edges weren't searched for again with spin–orbit coupling, so its gap with that may be too wide.", "Without a U, the gap in r²SCAN of a compound with moments on an open d shell can be several times too narrow."]}, "run_times": {"this_property": ["r²SCAN single point, 14 runs (spin-polarised): from 12 s (18 atoms, 64 k-points) to 61 s (36 atoms, 36 k-points) on 16 vCPUs (AMD EPYC), summing to 6.0 min.", "UppASD, classical Heisenberg Monte Carlo temperature scan with the model's ground state (4 spins and 28 couplings per cell, supercells of some thousands of spins): 30 s on 16 vCPUs (AMD EPYC).", "Together these used 1.7 vCPU-hours."]}}